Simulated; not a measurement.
{"formula": "Ti4Nb4Mo", "space_group": "I4/mmm", "property": "relaxed structure and formation energy", "method": {"name": "r²SCAN", "program": "dft", "known_error": "On alloys and other crystals with few anions or none in our tests, it missed measured formation enthalpies by 0.05 eV per atom and volumes by 1.5% on average. Its competing phases and elements may have used any of our builds. Put on one zero, their energies agreed within 0.13 meV per atom in nine of ten, but about one magnetic run in fifty ended in another state."}, "notes": ["A learned potential took the relaxation's first steps, and DFT finished it. No distortion of lower symmetry was looked for, except any that an order of spins or orbitals brings, so the crystal may be unstable against one.", "The hull is built from a list of measured and predicted phases of these elements, in the same method. Most of those were relaxed by a learned potential and then loosely by DFT, which in a few left the potential's cell as it was.", "In our tests the cohesive energies of 22 transition metals missed by 0.4 eV per atom on average, and a compound carries its elements' errors in proportion.", "The states at the Fermi level are averaged over about 0.1 eV.", "The formation energy is relative to ω-Ti (lower in r²SCAN than its usual form), bcc Nb and bcc Mo.", "Our list of phases has no other structure of this formula, so none was compared."], "caution": "Some of these results are doubtful; see the notes after them.", "structure": {"cell": {"a": 9.758, "c": 3.268}, "sites": [["Ti", "8h", 0.344, 0.344, 0], ["Nb", "8i", 0.3358, 0, 0], ["Mo", "2a", 0, 0, 0]], "relaxed_in": "r²SCAN", "before_relaxation": {"source": "a calculated one from the Alexandria database", "space_group": "I4/mmm", "cell": {"a": 9.782, "c": 3.271}, "sites": [["Ti", "8h", 0.3435, 0.3435, 0], ["Nb", "8i", 0.3346, 0, 0], ["Mo", "2a", 0, 0, 0]]}}, "values": {"formation_energy_eV_per_atom": 0.02, "energy_above_hull_meV_per_atom": 54, "cohesive_energy_eV_per_atom": 5.55, "band_gap_eV": 0.0, "states_at_fermi_level_per_eV_per_atom": 1.43, "unenhanced_sommerfeld_coefficient_mJ_per_K2_per_mol_of_atoms": 3.38, "density_g_per_cm3": 7.03, "volume_Å3_per_atom": 17.29, "magnetic_order": "none", "dimensions_of_bonding": 3, "is_polar": false, "nearest_neighbours_Å": {"Ti–Mo": 2.7, "Nb–Nb": 2.79}, "neighbours": {"Ti": "2 Mo at 2.70 Å, 6 Nb (4 at 2.84 and 2 at 3.36 Å) and 6 Ti (2 at 3.04, 2 at 3.07 and 2 at 3.27 Å)", "Nb": "7 Nb (4 at 2.79, 1 at 3.20 and 2 at 3.27 Å), 6 Ti (4 at 2.84 and 2 at 3.36 Å) and 1 Mo at 3.28 Å", "Mo": "8 Ti at 2.70 Å, 2 Mo at 3.27 Å and 4 Nb at 3.28 Å"}, "lowest_mixture_of_other_formulas": [{"formula": "Ti", "share_of_atoms": 0.444}, {"formula": "Nb2Mo", "space_group": "I4/mmm", "share_of_atoms": 0.333, "formation_energy_eV_per_atom": -0.1, "structure_is_from": "Alexandria"}, {"formula": "Nb", "share_of_atoms": 0.222}], "energy_above_that_mixture_meV_per_atom": 54}, "notes_on_the_results": {"notes": ["In a separate calculation of its elastic constants at 0 K, a strain lowered the structure's energy, so it came out mechanically unstable. These values are for it undistorted.", "No lower state came from starting with parallel or opposed spins."]}, "run_times": {"relaxation_and_ground_state": ["The learned potential PET-MAD, first guess at the structure, which DFT may not use (9 atoms): 16 s on 4 vCPUs (AMD EPYC).", "r²SCAN single point, 12 runs (9 atoms): from 10 s (375 k-points, light settings) to 34 s (375 k-points, spin-polarised, light settings) on 4 vCPUs (AMD EPYC), summing to 4.0 min.", "r²SCAN single point, 6 runs (spin-polarised, light settings): from 13 s to 29 s (both of those: 18 atoms, 160 k-points) on 16 vCPUs (AMD EPYC), summing to 2.0 min.", "r²SCAN relaxation (9 atoms, 375 k-points, 5 steps): 9 s on 16 vCPUs (AMD EPYC).", "r²SCAN single point with band energies (9 atoms, 375 k-points, bands at 134 k-points): 10 s on 16 vCPUs (AMD EPYC).", "Together these used 54 vCPU-minutes."]}}